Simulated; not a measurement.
{"formula": "Ba3MnTa4O15", "space_group": "P4/mbm", "property": "refractive index and optical absorption", "method": {"name": "r²SCAN+U by independent particles, moved to HSE06's gap, without excitons, local fields, phonons or spin–orbit coupling", "program": "dft", "known_error": "We have no test on magnets, and in our tests on 54 other crystals with direct gaps over 1.2 eV, it missed the refractive index measured below the gap by 3% on average."}, "notes": ["In a magnet one shift for all transitions is crude, and those within an ion's own shell, which colour many such crystals, are missing.", "The onsets share the error of HSE06's gap. In our tests on 44 magnetic insulators of 3d metals, HSE06 missed the measured gap, mostly an edge of absorption, by 0.7 eV on average, and was usually too wide.", "The remaining notes are on the crystal's structure and ground state.", "In our tests on oxides, the gap in r²SCAN with a U missed measured ones by 0.5 eV on average, and was about as often too wide as too narrow.", "r²SCAN+U can choose the wrong magnetic order, or give one to a crystal that really has none."], "structure": {"cell": {"a": 12.502, "c": 3.948}, "sites": [["Ba", "2a", 0, 0, 0], ["Ba", "4g", 0.1599, 0.6599, 0], ["Mn", "2c", 0, 0.5, 0.5], ["Ta", "8j", 0.0736, 0.2184, 0.5], ["O", "2d", 0, 0.5, 0], ["O", "4h", 0.2808, 0.7808, 0.5], ["O", "8i", 0.0763, 0.2081, 0], ["O", "8j", 0.004, 0.6506, 0.5], ["O", "8j", 0.0683, 0.8569, 0.5]], "relaxed_in": "r²SCAN+U (U = 1.7 eV on Mn)", "starting_structure": "a calculated one from the Open Quantum Materials Database"}, "values": {"refractive_index_at_long_wavelengths": 2.2, "electronic_permittivity": 4.82, "refractive_index_at_589_nm": 2.29, "refractive_index_at_589_nm_by_polarisation": {"across c": 2.24, "along c": 2.39}, "birefringence_at_long_wavelengths": 0.1, "birefringence_at_589_nm": 0.153, "abbe_number": null, "onset_of_direct_absorption_at_1_per_μm_eV": 3.34, "onset_above_band_gap_eV": 1.15, "onset_of_direct_absorption_at_10_per_μm_eV": 3.42, "direct_absorption_at_589_nm_per_μm": 0, "efficiency_of_an_ideal_solar_cell_0.5_μm_thick_by_direct_absorption_percent": 3.0}, "ground_state": {"method": "r²SCAN+U", "program": "dft", "energy_above_hull_meV_per_atom": 24, "magnetic_order": "antiferromagnetic"}, "notes_on_the_results": {"notes": ["Every transition is moved up by 1.10 eV, which makes the least direct gap 2.19 eV, as in HSE06. That is also its band gap.", "The transition across r²SCAN+U's least direct gap is forbidden or nearly so: its Kane energy 2|p|²/m is under 0.01 eV. The first transition at that point whose mean Kane energy is 1 eV or more lies 1.19 eV higher.", "Direct absorption that is under 1 per μm, but can still matter in a thick piece, begins at the least direct gap of 2.19 eV.", "The polarisations' onsets lie close together: their spread, from where one reaches 1 per μm to where all do, is 0.02 eV.", "Up to 9 eV, the mean ε₂, smoothed by 0.1 eV, has peaks of 2.3 at 3.5 eV and 5.7 at 7.1 eV.", "The mean index rises by 0.0851 from 656 to 486 nm, for an Abbe number of 15.1, which doesn't count, since the crystal absorbs at or near those wavelengths.", "Sunlight (AM1.5G) offers 10.8 mA/cm² above the band gap of 2.19 eV, of which a film 500 nm thick on a mirror, with no reflection at its front, absorbs 1.7. With only the radiative loss of a perfect absorber with that gap, a film's efficiency would be 3.0%."]}, "run_times": {"this_property": ["HSE06 single point (92 atoms, 4 k-points, spin-polarised): 64 s on 32 vCPUs (AMD EPYC).", "r²SCAN+U single point with independent-particle optics (92 atoms, 45 k-points, 800 bands, k·p interpolation between the k-points, spin-polarised): 17 min on 16 vCPUs (AMD EPYC).", "r²SCAN+U single point with independent-particle optics (92 atoms, 45 k-points, 1 k-point for the optics, 275 empty bands, spin-polarised): 3.8 min on 16 vCPUs (AMD EPYC).", "Together these used 6.1 vCPU-hours."]}}